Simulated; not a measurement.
{"formula": "BaCO3", "space_group": "Pnma", "property": "band gap under pressure", "method": {"name": "r²SCAN, from cells of slightly less and more volume with the shape and atoms relaxed, at 0 K", "program": "dft", "known_error": "In our tests of r²SCAN on nine mostly stiff crystals without moments, the gap's dE/d ln V was on average 1.0 eV from the measured one and its dE/dP 7 meV per GPa, though a soft crystal's error per GPa can be many times that."}, "notes": ["The remaining notes are on the crystal's structure and ground state.", "The gap in r²SCAN is typically 20 to 30% too narrow, by our tests."], "caution": "Some of these results are doubtful; see the notes after them.", "values": {"gap_slope_with_pressure_meV_per_GPa": 12.3, "gap_slope_with_log_volume_eV": -0.61, "least_direct_gap_slope_with_log_volume_eV": -0.61, "hydrostatic_bulk_modulus_GPa": 49.9}, "measured": ["The measured bulk modulus is 50.4 GPa, with a pressure derivative of 1.9, from a fitted equation of state (quoted by Vidal-Daza et al., Physics and Chemistry of Minerals, 2023).", "Crystals usually soften as they warm, so a modulus that is measured at room temperature tends to lie below the true one at 0 K.", "Measured: bulk modulus 50.4 GPa (witherite, single crystal, 298 K, high-pressure X-ray diffraction).", "Measured: bulk modulus 50 GPa (witherite, diamond-anvil direct volume measurement)."], "structure": {"cell": {"a": 6.4, "b": 5.333, "c": 8.942}, "sites": [["Ba", "4c", 0.2456, 0.25, 0.0838], ["C", "4c", 0.0824, 0.25, 0.7438], ["O", "4c", 0.0896, 0.25, 0.5998], ["O", "8d", 0.0824, 0.0406, 0.8161]], "relaxed_in": "r²SCAN", "starting_structure": "a measured one from the Crystallography Open Database"}, "ground_state": {"method": "r²SCAN", "program": "dft", "energy_above_hull_meV_per_atom": 0, "band_gap_eV": 5.0, "magnetic_order": "none"}, "notes_on_the_results": {"notes": ["With 2% less and more volume (steps of 0.02 in ln V), and the shape and atoms relaxed, the pressure changes by +1.03 and −0.97 GPa, which is a bulk modulus of 49.9 GPa. Each 1% of volume changes a by 0.73%, b by 0.13% and c by 0.15%.", "The r²SCAN gap changes by +11 meV when squeezed and by −14 meV when stretched, so dE/d ln V is −0.61 eV and dE/dP is 12.3 meV per GPa.", "The gap stays direct, so the least direct gap has nearly the same slope.", "A slope of under 1 eV in the volume is within the method's error, so even its sign is unsure."]}, "run_times": {"this_property": ["r²SCAN relaxation in a fixed cell, 6 runs (20 atoms, 120 k-points): from 18 s (5 steps) to 64 s (6 steps) on 16 vCPUs, summing to 3.0 min.", "r²SCAN single point with band energies, 3 runs (20 atoms, 36 k-points, bands at 47 k-points): 4 to 10 s each on 16 vCPUs, summing to 19 s.", "Together these used 54 vCPU-minutes."]}}